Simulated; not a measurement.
{"layers_of": "C2H5", "formula": "C2H5", "series": "Only the coverage changes.", "face": "Ir(111)", "about": "Part of a network of reactions for the thermal atomic layer deposition of Ir on itself. The slab was cut from the crystal at rev-vdW-DF2's lattice (a = 3.859 Å), and is 11.1 Å thick, with its lowest 67% of atoms held. In rev-vdW-DF2's tests of this slab with Cl, CO and an adatom, a finer k-mesh than the energies' moved an energy of adsorption by up to 0.02 eV (1.0%), a wider cell (where the site was the same) by 0.05 eV (2.3%), and more held layers by 0.06 eV (2.9%), where the percentages are of those energies' mean size.", "method": "Plane-wave PAW DFT in our DFT code. rev-vdW-DF2 made the structures and vibrations, from starts that learned potentials proposed, and r²SCAN+rVV10, optB88-vdW and RPBE are single points on those structures. optB88-vdW is close kin to rev-vdW-DF2, so their agreement shows little. RPBE has no dispersion, so it binds large fragments too weakly, to the slab and to each other. A star marks what is adsorbed. Energies are electronic, with no zero-point energy unless they say so. PET-MAD ran with D3 dispersion. The slab is Ir96, with its lowest 64 atoms held, in a cell of 1.03 nm² by 27.5 Å, with a dipole correction. Its k-mesh is 2×2 shifted for structures and 3×3 shifted for energies, which are extrapolated from a Gaussian smearing of 0.2 eV. Each energy had a search for lower electronic states. rev-vdW-DF2's also tested for a magnet, and the other methods have spin only where it found one. Each layer is the lowest that was found with every copy whole and touching the slab, and with no atom of the slab over about 1.8 Å from its site. It has to repeat with the cell, so an order that doesn't fit is missed. Copies may not come within bonding distance, of about 1.25 single bonds, except by metal, Si or B atoms, or as bare P. Nothing here tests a layer against breaking up, or against a compound of the film.", "known_errors": ["Against 9 binding energies of H, O and small molecules on Ru, Rh and Ir, derived from measurements, the mean absolute error was 0.33 eV (29% of the mean size) in rev-vdW-DF2, 0.49 (43%) in r²SCAN+rVV10, 0.33 (29%) in optB88-vdW and 0.29 (25%) in RPBE. In rev-vdW-DF2, all of them were too strong. RPBE's error is mostly that of NH₃ and two alkanes, which it binds too weakly or not at all. In rev-vdW-DF2, 7 differences between them of over 0.2 eV (0.61 on average) were 25% off, and 100% had the right sign. So rev-vdW-DF2 missed our pass mark (0.2 eV and 25%, with differences under 50% off and 85% right in sign). Trends between faces are barely tested. No measured case had a halogen, a precursor or a large ligand, or was on Mo or a compound.", "Against the 7 densest layers seen in vacuum on Ru and Rh, the mean absolute error was 0.10 of a layer (17% of the mean size) in rev-vdW-DF2, 0.14 (23%) in r²SCAN+rVV10, 0.10 (17%) in optB88-vdW and 0.08 (14%) in RPBE. Ours end where one more molecule binds by under 30 kT, partly at assumed temperatures, and Cl's and Br's were 56% and 31% too dense in rev-vdW-DF2, though slow sticking may limit the measured ones. Against 2 measured falls of binding with coverage on Ru, the mean absolute error was 0.18 eV (41% of the mean size) in rev-vdW-DF2, 0.15 (34%) in r²SCAN+rVV10, 0.18 (40%) in optB88-vdW and 0.07 (16%) in RPBE. So rev-vdW-DF2 met our pass mark (20% in the layers, and 0.2 eV and 50% in the falls). No measured case was of a large ligand, or on Mo or a compound.", "For 42 random fragments and faces, a search twice as long from another seed differed by 0.010 eV a copy on average over 216 counts (4% of their mean change with coverage), and 0.24 at worst, where no atom of the slab had moved by over 0.8 Å. Where one had, it was 0.037 eV a copy on average over 69 counts (11% of their mean change with coverage), and 0.23 at worst.", "In 54 random cases with no spin in the narrower cells, VASP's r²SCAN+rVV10 gave the changes in a copy's mean energy with coverage within 0.011 eV of this program's on average (2.4% of their mean size), and 0.05 eV at worst."], "search": "At each count the learned potential PET-MAD began 80 to 96 relaxations, of ordered and random arrangements and of changes to the lowest. Another learned potential also ranked the lowest, with short anneals. DFT relaxed up to 4 of each count, and a lower one may exist.", "reaction": "2 CH4(g) → C2H5* + 1.5 H2(g)", "how_to_read": "A further copy's energy is the mean for those added since the row before. Structures have z from the clean slab's highest atom, and leave out H. Distances between copies leave out H.", "clean_face_in_rev-vdW-DF2": {"sides_Å": [[10.91, 0.0], [-5.46, 9.45]], "repeats_of_its_smallest_cell": 16, "work_function_eV": 5.75, "highest_atoms_Å": "Ir 0.00 0.00 -2.18; Ir -1.36 2.36 -2.18; Ir -2.72 4.72 -2.18; Ir -4.09 7.09 -2.18; Ir 2.73 0.00 -2.18; Ir 1.37 2.36 -2.18; Ir 0.00 4.72 -2.18; Ir -1.36 7.09 -2.18; Ir 5.46 0.00 -2.18; Ir 4.10 2.36 -2.18; Ir 2.73 4.72 -2.18; Ir 1.37 7.09 -2.18; Ir 8.19 0.00 -2.18; Ir 6.83 2.36 -2.18; Ir 5.46 4.72 -2.18; Ir 4.10 7.09 -2.18; Ir 0.01 1.57 0.00; Ir -1.35 3.93 0.00; Ir -2.72 6.29 0.00; Ir -4.08 8.66 0.00; Ir 2.74 1.57 0.00; Ir 1.38 3.93 0.00; Ir 0.01 6.29 0.00; Ir -1.35 8.66 0.00; Ir 5.47 1.57 0.00; Ir 4.11 3.93 0.00; Ir 2.74 6.29 0.00; Ir 1.38 8.66 0.00; Ir 8.20 1.57 0.00; Ir 6.83 3.93 0.00; Ir 5.47 6.29 0.00; Ir 4.11 8.66 0.00"}, "layers": [{"copies": 1, "per_nm²": 1.0, "each_further_copy_eV": {"rev-vdW-DF2": 0.78, "r²SCAN+rVV10": 0.78, "optB88-vdW": 0.75, "RPBE": 1.58, "range": "0.83 eV, 85% of their mean size (0.03 eV without RPBE)", "signs": "agree"}, "in_rev-vdW-DF2": {"copies_by_their_bonds": {"C to 1 Ir": 1}, "bonds_to_the_slab_Å": {"C–Ir": "2.13"}, "mean_bader_charge_e": -0.06, "work_function_eV": 5.36, "largest_move_of_a_slab_atom_Å": 0.13, "structure_Å": "C 1.41 3.92 2.27; C 0.23 4.59 2.94"}}, {"copies": 2, "per_nm²": 1.9, "each_further_copy_eV": {"rev-vdW-DF2": 0.77, "r²SCAN+rVV10": 0.78, "optB88-vdW": 0.73, "RPBE": 1.59, "range": "0.86 eV, 89% of their mean size (0.05 eV without RPBE)", "signs": "agree"}, "mean_of_all_copies_eV": {"rev-vdW-DF2": 0.78, "r²SCAN+rVV10": 0.78, "optB88-vdW": 0.74, "RPBE": 1.59}, "in_rev-vdW-DF2": {"copies_by_their_bonds": {"C to 1 Ir": 2}, "bonds_to_the_slab_Å": {"C–Ir": "2.13"}, "to_the_nearest_other_copy_Å": "4.29", "mean_bader_charge_e": -0.08, "work_function_eV": 5.08, "largest_move_of_a_slab_atom_Å": 0.15, "structure_Å": "C 5.47 6.26 2.28; C 6.55 7.07 2.96; C 2.74 1.53 2.28; C 3.82 2.35 2.96"}}, {"copies": 3, "per_nm²": 2.9, "each_further_copy_eV": {"rev-vdW-DF2": 0.77, "r²SCAN+rVV10": 0.79, "optB88-vdW": 0.7, "RPBE": 1.59, "range": "0.89 eV, 92% of their mean size (0.09 eV without RPBE)", "signs": "agree"}, "mean_of_all_copies_eV": {"rev-vdW-DF2": 0.77, "r²SCAN+rVV10": 0.78, "optB88-vdW": 0.73, "RPBE": 1.59}, "in_rev-vdW-DF2": {"copies_by_their_bonds": {"C to 1 Ir": 3}, "bonds_to_the_slab_Å": {"C–Ir": "2.13"}, "to_the_nearest_other_copy_Å": "4.29 to 4.40", "mean_bader_charge_e": -0.09, "work_function_eV": 4.87, "largest_move_of_a_slab_atom_Å": 0.16, "structure_Å": "C 5.44 6.27 2.28; C 6.60 6.96 2.97; C 8.21 1.54 2.29; C 8.27 2.89 2.97; C 2.80 1.54 2.28; C 1.57 2.10 2.98"}}, {"copies": 4, "per_nm²": 3.9, "each_further_copy_eV": {"rev-vdW-DF2": 0.75, "r²SCAN+rVV10": 0.77, "optB88-vdW": 0.68, "RPBE": 1.64, "range": "0.96 eV, 100% of their mean size (0.09 eV without RPBE)", "signs": "agree"}, "mean_of_all_copies_eV": {"rev-vdW-DF2": 0.77, "r²SCAN+rVV10": 0.78, "optB88-vdW": 0.72, "RPBE": 1.6}, "in_rev-vdW-DF2": {"copies_by_their_bonds": {"C to 1 Ir": 4}, "bonds_to_the_slab_Å": {"C–Ir": "2.13"}, "to_the_nearest_other_copy_Å": "4.20 to 4.34", "mean_bader_charge_e": -0.1, "work_function_eV": 4.7, "largest_move_of_a_slab_atom_Å": 0.17, "structure_Å": "C 5.45 6.26 2.29; C 6.63 6.92 2.97; C 8.19 1.53 2.30; C 8.36 2.88 2.99; C 2.78 1.54 2.28; C 1.58 2.17 2.98; C 0.04 6.27 2.30; C 0.00 7.62 2.98"}}, {"copies": 5, "per_nm²": 4.8, "each_further_copy_eV": {"rev-vdW-DF2": 1.18, "r²SCAN+rVV10": 1.14, "optB88-vdW": 1.15, "RPBE": 2.45, "range": "1.31 eV, 89% of their mean size (0.04 eV without RPBE)", "signs": "agree"}, "mean_of_all_copies_eV": {"rev-vdW-DF2": 0.85, "r²SCAN+rVV10": 0.85, "optB88-vdW": 0.8, "RPBE": 1.77}, "in_rev-vdW-DF2": {"copies_by_their_bonds": {"C to 1 Ir": 5}, "bonds_to_the_slab_Å": {"C–Ir": "2.13 to 2.14"}, "to_the_nearest_other_copy_Å": "3.34 to 4.17", "mean_bader_charge_e": -0.11, "work_function_eV": 4.57, "largest_move_of_a_slab_atom_Å": 0.16, "structure_Å": "C -1.17 4.14 2.26; C -2.24 4.97 2.95; C 7.74 1.46 2.24; C 8.67 0.61 3.08; C -1.00 8.67 2.26; C 0.16 7.88 2.85; C 1.11 -0.74 2.27; C 1.44 0.57 2.96; C 4.20 3.91 2.28; C 2.98 4.45 3.01"}}, {"copies": 6, "per_nm²": 5.8, "each_further_copy_eV": {"rev-vdW-DF2": 1.4, "r²SCAN+rVV10": 1.36, "optB88-vdW": 1.4, "RPBE": 2.93, "range": "1.57 eV, 89% of their mean size (0.04 eV without RPBE)", "signs": "agree"}, "mean_of_all_copies_eV": {"rev-vdW-DF2": 0.94, "r²SCAN+rVV10": 0.94, "optB88-vdW": 0.9, "RPBE": 1.96}, "in_rev-vdW-DF2": {"copies_by_their_bonds": {"C to 1 Ir": 6}, "bonds_to_the_slab_Å": {"C–Ir": "2.13 to 2.14"}, "to_the_nearest_other_copy_Å": "3.08 to 3.38", "mean_bader_charge_e": -0.12, "work_function_eV": 4.36, "largest_move_of_a_slab_atom_Å": 0.16, "structure_Å": "C 1.68 4.09 2.27; C 1.95 5.45 2.87; C 4.40 -0.64 2.27; C 4.68 0.73 2.87; C 8.20 1.26 2.26; C 8.05 -0.14 2.84; C 5.47 5.98 2.26; C 5.32 4.59 2.84; C 0.99 -0.55 2.23; C 0.97 0.83 2.83; C -1.74 4.17 2.23; C -1.76 5.56 2.83"}}, {"copies": 7, "per_nm²": 6.8, "each_further_copy_eV": {"rev-vdW-DF2": 2.06, "r²SCAN+rVV10": 2.09, "optB88-vdW": 2.04, "RPBE": 2.99, "range": "0.95 eV, 41% of their mean size (0.05 eV without RPBE)", "signs": "agree"}, "mean_of_all_copies_eV": {"rev-vdW-DF2": 1.1, "r²SCAN+rVV10": 1.1, "optB88-vdW": 1.07, "RPBE": 2.11}, "in_rev-vdW-DF2": {"copies_by_their_bonds": {"C to 1 Ir": 6, "C to 1 Ir; H to 1 Ir": 1}, "bonds_to_the_slab_Å": {"C–Ir": "2.12 to 2.15", "H–Ir": "1.98"}, "to_the_nearest_other_copy_Å": "3.24 to 3.37", "mean_bader_charge_e": -0.13, "work_function_eV": 4.32, "largest_move_of_a_slab_atom_Å": 0.17, "structure_Å": "C 3.61 7.96 2.07; C 4.65 7.83 3.17; C 4.66 0.04 1.98; C 3.65 0.24 3.10; C 0.21 5.76 2.23; C 0.50 6.71 3.37; C 0.19 1.36 2.23; C 0.61 2.50 3.13; C -2.92 6.61 2.23; C -3.39 5.49 3.14; C 7.97 2.21 2.20; C 7.68 1.30 3.39; C 4.17 3.53 2.26; C 3.74 4.59 3.25"}}, {"copies": 8, "per_nm²": 7.8, "each_further_copy_eV": {"rev-vdW-DF2": 2.69, "r²SCAN+rVV10": 2.6, "optB88-vdW": 2.77, "RPBE": 4.28, "range": "1.68 eV, 54% of their mean size (0.17 eV without RPBE)", "signs": "agree"}, "mean_of_all_copies_eV": {"rev-vdW-DF2": 1.3, "r²SCAN+rVV10": 1.29, "optB88-vdW": 1.28, "RPBE": 2.38}, "in_rev-vdW-DF2": {"copies_by_their_bonds": {"C to 1 Ir": 8}, "bonds_to_the_slab_Å": {"C–Ir": "2.12 to 2.13"}, "to_the_nearest_other_copy_Å": "3.23", "mean_bader_charge_e": -0.15, "work_function_eV": 4.03, "largest_move_of_a_slab_atom_Å": 0.15, "structure_Å": "C 8.64 3.25 1.96; C 9.13 3.35 3.40; C 1.50 0.34 1.96; C 1.66 -0.14 3.41; C 4.23 5.07 1.96; C 4.39 4.59 3.41; C 0.45 7.98 1.96; C 0.95 8.08 3.40; C 4.08 8.37 2.25; C 3.82 9.52 3.20; C 1.35 3.64 2.25; C 1.10 4.80 3.20; C 5.70 1.73 2.25; C 4.58 1.37 3.19; C -2.48 6.46 2.25; C -3.61 6.10 3.19"}}, {"copies": 9, "per_nm²": 8.7, "each_further_copy_eV": {"rev-vdW-DF2": 3.94, "r²SCAN+rVV10": 3.95, "optB88-vdW": 3.96, "RPBE": 5.41, "range": "1.47 eV, 34% of their mean size (0.02 eV without RPBE)", "signs": "agree"}, "mean_of_all_copies_eV": {"rev-vdW-DF2": 1.59, "r²SCAN+rVV10": 1.58, "optB88-vdW": 1.58, "RPBE": 2.72}, "in_rev-vdW-DF2": {"copies_by_their_bonds": {"C to 1 Ir": 7, "C to 2 Ir; H to 1 Ir": 2}, "bonds_to_the_slab_Å": {"C–Ir": "2.10 to 2.47", "H–Ir": "1.82 to 1.87"}, "to_the_nearest_other_copy_Å": "2.69 to 2.96", "mean_bader_charge_e": -0.15, "work_function_eV": 3.94, "largest_move_of_a_slab_atom_Å": 0.37, "structure_Å": "C 0.26 2.59 2.05; C 0.64 2.09 3.45; C 3.72 3.45 2.19; C 3.24 4.21 3.43; C -1.36 6.28 2.00; C -1.25 5.36 3.22; C 5.27 0.57 2.06; C 4.94 1.09 3.46; C 3.83 9.03 2.28; C 4.15 8.33 3.60; C 5.53 6.21 2.18; C 6.23 5.26 3.11; C -3.71 9.13 2.20; C -3.16 8.38 3.41; C 1.33 6.31 2.06; C 1.17 7.21 3.28; C 7.76 2.45 2.12; C 8.08 1.97 3.54"}}, {"copies": 10, "per_nm²": 9.7, "each_further_copy_eV": {"rev-vdW-DF2": 5.51, "r²SCAN+rVV10": 5.54, "optB88-vdW": 5.6, "RPBE": 7.33, "range": "1.82 eV, 30% of their mean size (0.09 eV without RPBE)", "signs": "agree"}, "mean_of_all_copies_eV": {"rev-vdW-DF2": 1.98, "r²SCAN+rVV10": 1.98, "optB88-vdW": 1.98, "RPBE": 3.18}, "in_rev-vdW-DF2": {"copies_by_their_bonds": {"C to 1 Ir": 7, "C to 1 Ir; H to 1 Ir": 3}, "bonds_to_the_slab_Å": {"C–Ir": "2.10 to 2.21", "H–Ir": "1.87 to 1.96"}, "to_the_nearest_other_copy_Å": "2.70 to 2.98", "mean_bader_charge_e": -0.15, "work_function_eV": 4.03, "largest_move_of_a_slab_atom_Å": 0.18, "structure_Å": "C 0.02 1.79 2.18; C -0.61 0.96 3.25; C 4.77 3.82 2.28; C 4.10 4.03 3.64; C -2.59 6.43 2.15; C -2.38 5.39 3.21; C 2.85 8.70 1.97; C 2.98 8.08 3.37; C 7.98 2.78 1.88; C 7.60 2.45 3.34; C 5.40 0.69 2.14; C 4.66 1.09 3.41; C 1.79 3.95 2.25; C 1.05 3.98 3.61; C -3.11 9.31 1.88; C -3.48 9.12 3.36; C 5.19 6.70 2.32; C 5.77 6.34 3.70; C 0.40 6.44 2.24; C 0.07 7.32 3.44"}}], "denser_layers": "The search stopped once further copies bound over 3.5 eV more weakly than a lone one on PET-MAD. Beyond 9 in the cell further copies bind over 3.5 eV more weakly than a lone one in rev-vdW-DF2, so those rows are forced packings. A real layer may saturate well before that.", "whether_the_methods_agree_on_further_copies": {"margin_eV": 0.05, "on_each_member's_sign": {"agree": 10, "disagree": 0}, "on_each_pair's_order": {"agree": 39, "disagree": 1, "too_close_to_tell": 5}}, "run_times": ["a search for a fragment's layers with the learned potential PET-MAD (173 atoms): 4,921 s on 16 vCPUs (AMD EPYC).", "anneals by molecular dynamics, and relaxations with a learned potential, and not DFT, 10 runs (103 to 166 atoms): 103 to 172 s each on one shared H100.", "relaxations with a learned potential, and not DFT, 10 runs (103 to 166 atoms): 1 to 3 s each on one shared H100.", "rev-vdW-DF2 relaxation of a slab in our DFT code, 40 runs (96 to 166 atoms): 51 to 255 s each on 16 vCPUs (AMD EPYC).", "rev-vdW-DF2 single point on a slab in our DFT code, with a search for lower electronic states, 12 runs (96 to 166 atoms): 30 to 881 s each on 16 vCPUs (AMD EPYC).", "r²SCAN+rVV10 single point on a slab in our DFT code, with a search for lower electronic states, 11 runs (96 to 166 atoms): 206 to 308 s each on 16 vCPUs (AMD EPYC).", "optB88-vdW single point on a slab in our DFT code, with a search for lower electronic states, 11 runs (96 to 166 atoms): 52 to 98 s each on 16 vCPUs (AMD EPYC).", "RPBE single point on a slab in our DFT code, with a search for lower electronic states, 11 runs (96 to 166 atoms): 39 to 110 s each on 16 vCPUs (AMD EPYC)."]}